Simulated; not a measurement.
{"formula": "NbMnP", "space_group": "P2_1/m", "property": "Bader charges", "method": {"name": "r²SCAN, with Bader's analysis of the density", "program": "our DFT code", "known_error": "In our tests on over 100 crystals, our DFT code's and VASP's mean charges of an element differed by 0.01 e in the median, and by about 0.3 e at most, in perchlorates, where our DFT code's match a calculation with all the electrons."}, "notes": ["Sites are numbered by element in the order of the structure's list, and are given only where an element's atoms differ by 0.05 e or more.", "A Bader charge is not an oxidation state: in a salt it's usually smaller, and in an alloy it also counts how the atoms share the space.", "Our own script averages the atoms' charges, and gives any maximum of the density on a bond between two like atoms of a non-metal or metalloid to those atoms.", "Electrons between the atoms, as in an electride, count as an atom's unless the density has a maximum there.", "The remaining notes are on the crystal's structure and ground state.", "A non-collinear magnetic order, of which none was calculated, may be lower.", "r²SCAN can give a metal moments that are too large, or that the real one lacks, and can choose the wrong order."], "caution": "The crystal's structure or ground state is in some doubt; see the notes after the results.", "structure": {"cell": {"a": 6.35, "b": 3.486, "c": 10.986, "beta": 90.11}, "sites": [["Nb", "2e", 0.0287, 0.25, 0.2175], ["Nb", "2e", 0.5376, 0.25, 0.1163], ["Nb", "2e", 0.6455, 0.25, 0.4157], ["Mn", "2e", 0.0082, 0.25, 0.5873], ["Mn", "2e", 0.1391, 0.25, 0.9589], ["Mn", "2e", 0.637, 0.25, 0.7052], ["P", "2e", 0.2415, 0.25, 0.4203], ["P", "2e", 0.2655, 0.25, 0.7505], ["P", "2e", 0.7619, 0.25, 0.9134]], "relaxed_in": "r²SCAN", "starting_structure": "a calculated one from the Alexandria database"}, "values": {"mean_charges_e": {"Nb": 1.13, "Mn": 0.37, "P": -1.5}, "charges_of_unlike_sites_e": {"P1": -1.45, "P2": -1.56, "P3": -1.49}, "mean_basin_volumes_Å3": {"Nb": 13.5, "Mn": 10.7, "P": 16.3}}, "ground_state": {"method": "r²SCAN", "program": "our DFT code", "energy_above_hull_meV_per_atom": 19, "magnetic_order": "ferrimagnetic", "kind_of_order_is_decided_in_this_method": false}, "notes_on_the_results": {"notes": ["The remaining notes are on the crystal's structure and ground state.", "The crystal lies 19 meV per atom above another structure of this formula, one from the Materials Project in space group Pnma.", "The magnetic order is undecided, since the lowest states are too close to rank with confidence."]}, "run_times": {"this_property": ["Our DFT code, r²SCAN single point with Bader charges (18 atoms, 384 k-points, spin-polarised): 2.4 min on 16 vCPUs (Intel Xeon)."]}}